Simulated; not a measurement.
{"formula": "RbNa2RhH6", "space_group": "P-3m1", "property": "spin–orbit splittings at the band edges", "method": {"name": "r²SCAN with spin–orbit coupling", "program": "dft", "known_error": "In our tests on 11 semiconductors with no atom heavier than tellurium, r²SCAN's split-off energies were typically 5% under the measured ones (in Carrier and Wei, arXiv:cond-mat/0403409), while its gaps are usually too narrow, and its spin splittings have had only one test against measurement (Sakano et al., arXiv:1205.3005)."}, "notes": ["The bands, and so the gap, were made self-consistent with spin–orbit coupling, with no atom moved.", "The crystal has an inversion, which with time reversal keeps every level twofold, so no band's spins are split.", "The remaining notes are on the crystal's structure and ground state.", "The gap in r²SCAN is typically 20 to 30% too narrow, by our tests."], "values": {"r²SCAN_gap_without_the_coupling_eV": 2.73, "r²SCAN_gap_with_the_coupling_eV": 2.63, "valence_top_at": "H", "conduction_bottom_at": "Γ", "valence_split_off_energy_eV": 0.21, "valence_spin_splitting_meV": 0, "valence_spin_splitting_coefficient_α_eV_Å": 0, "conduction_spin_splitting_meV": 0, "conduction_spin_splitting_coefficient_α_eV_Å": 0}, "structure": {"cell": {"a": 5.302, "c": 6.966}, "sites": [["Rb", "1a", 0, 0, 0], ["Na", "2d", "1/3", "2/3", 0.4345], ["Rh", "1b", 0, 0, 0.5], ["H", "6i", 0.1447, 0.8553, 0.6434]], "relaxed_in": "r²SCAN", "starting_structure": "a calculated one from the Alexandria database"}, "ground_state": {"method": "r²SCAN", "program": "dft", "energy_above_hull_meV_per_atom": 41, "magnetic_order": "none"}, "notes_on_the_results": {"notes": ["Without the coupling, the valence edge at L has three levels within 207 meV. With it, the second pair of levels there lies 175 meV lower than the first, and the third 334 meV lower. That fits one threefold level which the crystal field has split, with a split-off energy of 211 meV, though the levels' orbitals weren't examined. The coupling has the reverse of its sign in p orbitals, so papers often give this energy a minus sign.", "Without the coupling, the conduction edge isn't a threefold level that lies clear of the other bands, so it gets no split-off energy."]}, "run_times": {"this_property": ["r²SCAN+SOC single point with band energies (10 atoms, 72 k-points, with a search for the band edges over many further k-points): 7 s on 16 vCPUs (Intel Xeon)."]}}